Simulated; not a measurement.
{"formula": "Fr4CuSb2Cl12", "space_group": "C2/m", "property": "Mössbauer parameters", "of": {"nucleus": "121Sb"}, "method": {"name": "r²SCAN+rVV10", "program": "dft", "known_error": "In our tests its isomer shifts missed 16 measured ones by 0.5 mm/s on average, and its quadrupole couplings missed 83 measured ones of various elements, three of them Sb's, by 10% in the median."}, "notes": ["The parameters are for atoms at rest. Velocities are for the γ ray of 37.13 keV. The coupling is eQVzz, for the ground level's tabulated quadrupole moment Q of −543 mb (Stone, IAEA, INDC(NDS)-0833, 2021).", "The hyperfine field rests on the calculated magnetic order, leaves out its orbital and dipolar parts, and isn't given as a value. At Sb in Pd₂MnSb it was 15% too large (Phys. Rev. C 13, OSTI 7362589).", "The isomer shift is against InSb, from the density at the nucleus by a straight line that is fitted to the measured shifts of 16 sites. In our tests that line put InSb itself at +0.47 mm/s, and not at zero. How well it ranks similar crystals hasn't been tested.", "Spin–orbit coupling is left out, which can move the gradients at and beside Sb. In our tests it moved some heavy elements' by next to nothing, and Bi's in Bi₂Se₃ by over half.", "The gradients are those of the magnetic state, whose order, uneven filling of the orbitals or slight distortion can give a site a gradient or an asymmetry that the structure's symmetry forbids.", "The remaining notes are on the crystal's structure and ground state.", "Nearly all the compounds of Fr from which the hull is built are copies of like elements' compounds, so a missing competing phase is likelier than usual.", "Without a U, r²SCAN+rVV10 can turn an insulating oxide or halide with moments into a metal.", "r²SCAN+rVV10 can give a metal moments that are too large, or that the real one lacks, and can choose the wrong order."], "caution": "The crystal's structure or ground state is in some doubt; see the notes after the results.", "values": {"sites": {"Sb": {"isomer_shift_mm_per_s": -7.91, "quadrupole_coupling_mm_per_s": 3.15, "Vzz_1e21_V_per_m2": -7.19, "asymmetry": 0.38, "Vzz_axis": "at 46° to its shortest bond (to Cl)", "contact_hyperfine_field_T": null}}}, "structure": {"cell": {"a": 13.045, "b": 7.335, "c": 13.015, "beta": 111.83}, "sites": [["Fr", "4i", 0.1227, 0, 0.3735], ["Fr", "4i", 0.3741, 0, 0.1232], ["Cu", "2a", 0, 0, 0], ["Sb", "4i", 0.2535, 0, 0.7488], ["Cl", "4i", 0.1286, 0, 0.87], ["Cl", "4i", 0.37, 0, 0.6272], ["Cl", "8j", 0.1121, 0.2247, 0.113], ["Cl", "8j", 0.1333, 0.2395, 0.6309]], "relaxed_in": "r²SCAN+rVV10", "starting_structure": "a guess, made by putting other elements into another crystal's structure, with its cell estimated from like compounds, by learned potentials and a fit to DFT's volumes"}, "ground_state": {"method": "r²SCAN+rVV10", "program": "dft", "energy_above_hull_meV_per_atom": 0, "magnetic_order": "ferromagnetic", "kind_of_order_is_decided_in_this_method": false}, "notes_on_the_results": {"notes": ["At Sb the calculation gives a contact hyperfine field of +20.5 T, counted as positive along the crystal's net spin moment.", "By Löwdin's projections, Sb's valence shell holds 1.86 s and 2.04 p electrons, of which the p orbital along the axis of Vzz holds 0.71 electrons, and the two across it 0.66 each on average. These counts move charge from anions to cations, so they compare only between sites with like neighbours, and to about 0.03 electron. In our tests an imbalance of under 0.2 electron followed the gradient poorly. In a few test crystals an s electron was worth about −19 mm/s of shift, and a p electron +1.", "The remaining notes are on the crystal's structure and ground state.", "The magnetic order is undecided, since no order with opposed spins was tried.", "The ground state's Fermi level lies about 0.5 eV below a gap of about 2.0 eV, with 1 hole between them for every 19 atoms."]}, "run_times": {"this_property": ["r²SCAN+rVV10 single point with electric field gradients, 2 runs (19 atoms, spin-polarised): 3.0 min (192 k-points) and 11 min (375 k-points) on 16 vCPUs (Intel Xeon).", "r²SCAN+rVV10 single point (19 atoms, 192 k-points, spin-polarised): 2.0 min on 16 vCPUs (AMD EPYC).", "Together these used 4.3 vCPU-hours."]}}